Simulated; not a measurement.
{"formula": "Ti3Zn3C", "space_group": "Fd-3m", "property": "magnetic moments under pressure", "method": {"name": "r²SCAN, from cells of slightly less and more volume with the shape and atoms relaxed, at 0 K", "program": "dft", "known_error": "In our tests of r²SCAN on three strongly magnetic metals, the net moment's fall with pressure was within 12% of the measured one in two of them, but three times too small in YFe₂, and in 29 crystals whose d ln m/d ln V was 1 or more, another meta-GGA found no magnetic order in half, and typically differed by a factor of two in the rest."}, "caution": "The crystal's structure or ground state is in some doubt; see the notes after the results.", "values": {"log_moment_slope_with_log_volume": 5.58, "hydrostatic_bulk_modulus_GPa": 140}, "structure": {"origin_choice": 2, "cell": {"a": 11.499}, "sites": [["Ti", "48f", 0.4417, 0.125, 0.125], ["Zn", "16c", 0, 0, 0], ["Zn", "32e", 0.2088, 0.2088, 0.2088], ["C", "16d", 0.5, 0.5, 0.5]], "relaxed_in": "r²SCAN", "starting_structure": "a calculated one from the Materials Project"}, "ground_state": {"method": "r²SCAN", "program": "dft", "energy_above_hull_meV_per_atom": 0, "magnetic_order": "ferromagnetic"}, "notes_on_the_results": {"notes": ["With 2% less and more volume (steps of 0.02 in ln V), and the shape and atoms relaxed, in the same magnetic order, the pressure changes by +2.94 and −2.66 GPa, which is a bulk modulus of 140 GPa.", "The integral of the spin density's size, which is 0.17 μB per atom, changes by −10.10% when squeezed and by +12.23% when stretched, so d ln m/d ln V is 5.58. The net moment changes by −0.086 and +0.106 μB per formula unit.", "The remaining notes are on the crystal's structure and ground state.", "DFT often gives a metal weak moments that the real one lacks, so this one's may not be real."]}, "run_times": {"this_property": ["r²SCAN relaxation in a fixed cell, 3 runs (28 atoms, 6×6×6 k-mesh, spin-polarised): from 46 s (4 steps) to 62 s (3 steps) on 16 vCPUs (AMD EPYC), summing to 2.7 min."]}}